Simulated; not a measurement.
{"formula": "Zn4TeSe3", "space_group": "P-43m", "property": "point defect", "of": {"defect": "Te vacancy"}, "method": {"name": "DD-RSH-CAM supercell at one k-point, with the atoms relaxed from where r²SCAN+rVV10 left them after a search in PBEsol, and corrected for its size, with r²SCAN+rVV10's changes of energy in a larger supercell of 96 atoms", "program": "VASP 6.6.1, with our DFT code for the band gap and the permittivities, and pydefect 0.10.1 for the correction", "known_error": "Seven anion vacancies' levels were 0.2 eV from measured ones on average; those tests had no larger supercell and no relaxation in the hybrid."}, "notes": ["Charges from +2 to −4 were calculated, in a supercell of 48 atoms whose images lie 10.0 Å apart. There, at one mean-value k-point, away from Γ, VASP relaxed 19 defect structures with PBEsol, and then, with r²SCAN+rVV10, the best at each charge that the defect held. A relaxation stops, often at its first step in the second functional, once it is predicted to gain under 4 meV more in the first or 8 meV in the second, and that gain is counted. One that runs out of steps may have up to 50 meV left. The size correction (after Kumagai and Oba) uses a static permittivity of 9.7.", "The remaining notes are on the crystal's structure and ground state.", "The gap in r²SCAN+rVV10 is typically 20 to 30% too narrow, by our tests.", "With spin–orbit coupling a gap in r²SCAN+rVV10 is usually too narrow, so it needn't be nearer the real one than the gap without."], "caution": "Some of these results are doubtful; see the notes after them.", "structure": {"cell": {"a": 5.754}, "sites": [["Zn", "4e", 0.2591, 0.2591, 0.2591], ["Te", "1a", 0, 0, 0], ["Se", "3c", 0, 0.5, 0.5]], "relaxed_in": "r²SCAN+rVV10", "starting_structure": "an ordered model of a disordered alloy, made by putting other elements into a structure from the Materials Project or the Crystallography Open Database and relaxing it with the learned potential PET-OMat"}, "values": {"host_band_gap_eV": 2.61, "stable_charges": [2, 0, -1, -2], "further_charges_may_be_stable": true, "transition_levels": [{"charges": "+2/0", "above_valence_band_eV": 1.26, "below_conduction_band_eV": 1.35}, {"charges": "0/-1", "above_valence_band_eV": 2.39, "below_conduction_band_eV": 0.21}, {"charges": "-1/-2", "above_valence_band_eV": 2.46, "below_conduction_band_eV": 0.15}]}, "ground_state": {"method": "r²SCAN+rVV10", "program": "our DFT code", "energy_above_hull_meV_per_atom": 20, "magnetic_order": "none"}, "notes_on_the_results": {"notes": ["VASP then relaxed the perfect cell and eight of the defect's structures in DD-RSH-CAM, on the same lattice but without dispersion forces. The perfect cell's atoms moved by up to 0.02 Å, which gained 0.01 eV, and the defect's structures were given the same moves beforehand. The valence-band top is the perfect cell's highest level, moved by r²SCAN's step from its k-point to the true top. The gap of 2.61 eV is DD-RSH-CAM's by our DFT code on r²SCAN's structure, less the 0.04 eV by which relaxing narrowed it at the cell's k-point. These values leave out spin–orbit coupling, which narrows the ground state's gap by 0.17 eV. DD-RSH-CAM's share of exact exchange falls from 100% at short range to 15% at long range, which is the inverse of the crystal's electronic permittivity, and is half way between at 0.4 Å.", "With r²SCAN+rVV10, VASP also relaxed the states that are stable or nearly so in a larger supercell, of 96 atoms whose images lie 14.1 Å apart, and corrected them likewise. That changed their energies by −0.03 eV at +2, −0.07 eV at +1, −0.10 eV at 0, −0.06 eV at −1 and −0.03 eV at −2. DD-RSH-CAM wasn't run in that cell, and its energies at those charges are given the same changes.", "As the Fermi level rises through the gap, the defect's charge goes from +2 to 0, then −1, then −2. (+2/0) lies 1.26 eV above the valence-band top and 1.35 eV below the conduction-band bottom. It takes more than one electron at once (negative U), and there the charge +1 lies 0.32 eV higher. (0/−1) lies 2.39 eV above the valence-band top and 0.21 eV below the conduction-band bottom. (−1/−2) lies 2.46 eV above the valence-band top and 0.15 eV below the conduction-band bottom.", "Counting from the valence-band top, the study from r²SCAN+rVV10's energies, in HSE06's gap of 2.1 eV, has (+2/0) at 1.00 eV; (0/−2) at 1.90 eV. That puts (+2/0) 1.13 eV and (0/−2) 0.23 eV below HSE06's conduction-band bottom.", "At a charge of +2, its 4 nearest Zn (at first 2.59 Å away) move about 0.35 Å outwards. At a charge of 0, its 4 nearest Zn (at first 2.59 Å away) move by up to 0.8 Å inwards. At a charge of −1, with one unpaired electron and 57% of the atoms' spin on four Zn, its 4 nearest Zn (at first 2.59 Å away) move by 0.5 to 0.8 Å inwards. At a charge of −2, its 4 nearest Zn (at first 2.59 Å away) move about 0.65 Å inwards.", "The defect's own relaxation in DD-RSH-CAM gained 0.02 eV at +2, 0.02 eV at +1, 0.10 eV at 0, 0.02 eV at −1, 0.03 eV at −2, 0.06 eV at −3 and 0.05 eV at −4.", "The following capture's numbers are only for information, and aren't settled, since one of its two states isn't counted as stable. At a charge of +1 the defect can capture a hole from the valence-band top, which frees 1.58 eV. The atoms then move, by 7.8 amu^½ Å in mass-weighted distance, and give 1.10 eV to phonons, so the emission peaks at 0.48 eV. Of that relaxation, 0.09 eV is the correction for the cell's size, mostly for the ions' polarisation beyond it. The motion and its forces are only those within the cell. By the forces that set off that motion, the phonons' mean energy is 15 meV, and so the Huang–Rhys factor is 75. That makes the band 0.30 eV wide at half its height in the cold, and 0.57 eV at 300 K. The two states' parabolas cross 0.05 eV up, which is the classical barrier to capture without light. Any error in DD-RSH-CAM's gap passes into these energies. This capture is at the level (+2/+1), 1.58 eV above the valence-band top and 1.03 eV below the conduction-band bottom. That isn't among the levels above, since the state at a charge of +1 misses being stable by 0.32 eV where it comes nearest. In that state, with one unpaired electron and 38% of the atoms' spin on two Zn, its 4 nearest Zn (at first 2.59 Å away) move by up to 0.1 Å outwards and 0.3 Å inwards.", "That near the conduction-band bottom, and at so high a charge, (−1/−2) may not lie in the gap at all, given the error of the correction for the cell's size.", "The study in r²SCAN has these doubts, which the hybrid hasn't tested. With the Fermi level at the conduction-band bottom, Se on Te's site and a distant vacancy of Se together cost 0.7 eV less, so there this vacancy may turn into such a pair.", "The charge −1 is stable by only 0.03 eV, which is within this method's error, so it may not be stable at all."]}, "run_times": {"this_property": ["Our DFT code, r²SCAN DFPT permittivity and Born charges with their ground state (8 atoms, 5×5×5 k-mesh, 7×7×7 k-mesh for the density and further k-points of its own for the field's response): 69 s on 4 vCPUs (AMD EPYC).", "Our DFT code, RPA@r²SCAN dielectric matrix at one q-point with its ground state (8 atoms, 4 k-points, 795 empty bands, 150 eV screening cutoff): 10 s on 16 vCPUs (AMD EPYC).", "Our DFT code, DD-RSH-CAM single point (8 atoms, 54 k-points): 24 s on 16 vCPUs (AMD EPYC).", "Our DFT code, r²SCAN single point, 2 runs (8 atoms): 8 s (54 k-points) and 8 s (256 k-points) on 4 vCPUs (AMD EPYC).", "Our DFT code, r²SCAN single point with band energies, 3 runs (8 atoms): from 7 s (54 k-points, bands at 3 k-points) to 10 s (54 k-points, bands at 36 k-points) on 4 vCPUs (AMD EPYC), summing to 25 s.", "Our DFT code, HSE06 single point (8 atoms, 54 k-points): 17 s on 16 vCPUs (AMD EPYC).", "Our DFT code, r²SCAN DFPT Γ-point phonons, permittivity and Born charges with their ground state (8 atoms, 5×5×5 k-mesh, 7×7×7 k-mesh for the density and further k-points of its own for the field's response): 40 s on 16 vCPUs (AMD EPYC).", "pydefect, finite-size charge corrections, 38 runs: 2 to 3 s each on 4 vCPUs, summing to 78 s.", "Its runs, timed or not, include those on the perfect crystal, and the semilocal search for the defect's structures."]}}